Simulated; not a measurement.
{"formula": "K4BeP2", "space_group": "R-3m", "property": "point defect", "of": {"defect": "S on P's site"}, "method": {"name": "r²SCAN+rVV10 supercell at one k-point, searched from several starting structures in PBEsol, corrected for its size, and set against HSE06's band edges", "program": "VASP 6.6.1, with our DFT code for the band edges and the permittivity, and pydefect 0.10.1 for the correction"}, "notes": ["Charges from +1 to −1 were calculated, in a supercell of 56 atoms whose images lie 11.1 Å apart. There, at one mean-value k-point, away from Γ, VASP relaxed nine defect structures with PBEsol, and then, with r²SCAN+rVV10, the best at each charge that the defect held. A relaxation stops, often at its first step in the second functional, once it is predicted to gain under 4 meV more in the first or 8 meV in the second, and that gain is counted. One that runs out of steps may have up to 50 meV left. The size correction (after Kumagai and Oba) uses a static permittivity of 6.4 to 10.0 by axis.", "Only the nearest neighbours are listed, so longer bonds may be left out.", "The remaining notes are on the crystal's structure and ground state.", "The gap in r²SCAN+rVV10 is typically 20 to 30% too narrow, by our tests."], "caution": "Some of these results are doubtful; see the notes after them.", "structure": {"cell": {"a": 5.529, "c": 25.056}, "sites": [["K", "6c", 0, 0, 0.2085], ["K", "6c", 0, 0, 0.3761], ["Be", "3a", 0, 0, 0], ["P", "6c", 0, 0, 0.0791]], "relaxed_in": "r²SCAN+rVV10", "starting_structure": "a measured one from the Crystallography Open Database"}, "values": {"host_band_gap_eV": 1.89, "stable_charges": [1, 0], "further_charges_may_be_stable": true, "transition_levels": [{"charges": "+1/0", "above_valence_band_eV": null, "below_conduction_band_eV": null}], "formation_energy_with_fermi_level_at_valence_band_top_eV": {"+1": -0.46, "0": null}, "formation_energy_with_fermi_level_in_mid_gap_eV": 0.48, "growth_for_these_energies": {"favours_the_defect": "most", "chemical_potentials_from_elements_at_0_K_eV": {"S": -3.81, "P": -1.8}, "in_equilibrium_with": ["elemental Be", "solid K₂S from the Materials Project"]}}, "ground_state": {"method": "r²SCAN+rVV10", "program": "our DFT code", "energy_above_hull_meV_per_atom": 0, "magnetic_order": "none"}, "notes_on_the_results": {"notes": ["Aligned by the mean electrostatic potential, HSE06's valence-band top lies 0.25 eV below r²SCAN+rVV10's, and its conduction-band bottom 0.12 eV above r²SCAN+rVV10's, whose gap is 1.51 eV with the supercell's settings. Unless it is said below, a deep level stays put while those edges move, so its depth changes by that edge's shift.", "The level (+1/0) isn't settled: at a charge of 0, the search for a trapped electron found only one that has at most a quarter of its orbital on any one atom, and whose depth this method can't give. Such a carrier can still be a small polaron that one atom shares with its neighbours. By r²SCAN or r²SCAN+rVV10, with the self-interaction taken out, most that we examined had over two thirds of their orbital on seven atoms. It isn't known whether the defect can turn negative.", "At a charge of +1, it has 1 Be at 1.91 Å, where P had 1 Be at 1.98 Å.", "At a charge of −1 the extra electrons spread widely from each of the search's usual starting structures that settled in PBEsol, whose conduction band lies too low. So three distorted starting structures were relaxed again at a k-point where that band lies 0.26 eV higher. None gave a settled structure with those electrons localised in the gap. A DX centre isn't ruled out.", "These further numbers aren't settled. A state at a charge of 0 isn't counted, since a carrier might trap itself more deeply. If it is counted, then by r²SCAN+rVV10's own states, at +1, 0 and −1, (+1/0) lies 0.24 eV inside the conduction band. A carrier in a wide orbital is counted from its band edge there, and moves with it from r²SCAN to HSE06. The energy of an electron in a wide orbital depends on the cell. At its one k-point, the perfect crystal's lowest empty level lies 0.69 eV above the conduction-band bottom. At a charge of 0 the search for a trapped electron found one that is bound by 0.37 eV, but only 19% of it lies on its leading atom. The distortion that traps the electron costs 0.75 eV, so that its light would peak at 0.77 eV.", "These numbers aren't settled, and are only for information. With the Fermi level at the valence-band top, the formation energy came out at 1.34 eV or less at a charge of 0. A bound isn't a run's energy, but that of the next charge with a weakly bound carrier added.", "With the Fermi level at the valence-band top, the formation energy is 4.22 eV at a charge of −1. By these runs that charge is never stable, and in a larger cell the defect may not keep it.", "With the Fermi level less than 0.46 eV above the valence-band top its energy is below zero, so it would form until it had pushed the Fermi level back."], "on_the_method": {"known_error": "Twenty donors' levels were 0.15 eV from measured ones on average, but the seven deeper than 0.1 eV were 0.4 off and the worst 1.4; formation energies were 0.5 eV off for Schottky and Frenkel pairs, nearly all in halides, and a like calculation of neutral oxygen vacancies was 0.8 eV off."}}, "run_times": {"this_property": ["Our DFT code, r²SCAN single point, 2 runs (7 atoms): 3 s (49 k-points) and 6 s (196 k-points) on 4 vCPUs (AMD EPYC).", "Our DFT code, r²SCAN single point with band energies, 2 runs (7 atoms, 49 k-points): 3 s (bands at 9 k-points) and 7 s (bands at 36 k-points) on 4 vCPUs (AMD EPYC).", "Our DFT code, HSE06 single point with band energies (7 atoms, 49 k-points, bands at 1 k-point): 20 s on 16 vCPUs (Intel Xeon).", "Our DFT code, r²SCAN single point with band energies (7 atoms, 108 k-points, bands at 4 k-points): 5 s on 4 vCPUs (Intel Xeon).", "Our DFT code, r²SCAN DFPT Γ-point phonons, permittivity and Born charges with their ground state (7 atoms, 108 k-points, further k-points of its own for the field's response): 24 s on 16 vCPUs (Intel Xeon).", "pydefect, finite-size charge corrections, 15 runs: 2 to 4 s each on 4 vCPUs (AMD EPYC), summing to 36 s.", "Its runs, timed or not, include those on the perfect crystal, and any on an element, but not those behind its hull of competing phases."]}}